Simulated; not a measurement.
{"what": "Modifying a surface, as before an etch: added HF, on fluorinated anatase TiO₂(001), with 4.7 terminal F per nm²", "coverage": "1 HF molecule in the cell, which is 0.8 per nm², or 1/9 for each (1×1) cell of the unreconstructed face", "series": "The coverage changes, through 1, 2, 4, 6 and 8 in the cell.", "method": "Plane-wave PAW DFT in our DFT code, with a smooth cutoff centred on 570 eV, a Γ-centred 2×2 mesh, a dipole correction, and Gaussian smearing of 0.02 eV, extrapolated to zero. Slabs and gases were relaxed in r²SCAN+rVV10. RPBE, rev-vdW-DF2 and HSE06 are single points on the r²SCAN+rVV10 structures and lattice, and of those only rev-vdW-DF2 has dispersion. The cell keeps the untreated lattice, so a modified layer can be strained. Energies have no zero-point, thermal or spin–orbit terms, and none is a barrier. Each slab's energy had a search for lower electronic states, spin-polarised ones included (a lighter one in HSE06). Each gas is the lowest of a few shapes, in each functional's own lowest spin, which needn't be the measured ground state.", "starting_surface": "Ti₃₆F₁₂O₆₆, over 128.3 Å². The slab was cut from the bulk crystal, with 4 trilayers, of which the lowest 2 are held. In every third row of its Ti–O–Ti bridges each O was exchanged for two F, at places that were sought with the learned potential PET-MAD and ranked in r²SCAN+rVV10. Its back has the same ending, which is held too. The spacing of the opened rows is this cell's, and the slab leaves out the real clean face's reconstruction.", "search": "Basin hopping with short anneals, on the learned potentials PET-MAD-XS and PET-MAD-S (1.6), which have no spin, tried 4,993 structures, with the added atoms on the surface, in its bonds and beneath it. The surface's own atoms could move, but none was added or lost. A structure didn't count if a molecule had come off (but for a hydride that hydrogen bonds hold), if two like added atoms had bonded, if one lay among the held atoms, or if it stood over 6 Å above the starting top. DFT calculated 16 of them and relaxed 11, with PET-MAD-S choosing the optimiser's steps. The lowest in this cell needn't be the real surface's form, nor one that it can reach.", "known_errors": "This surface's values haven't been checked against measurements. On elemental metals, r²SCAN+rVV10 overbound 14 measured adatoms by a mean 12% of their bonds (0.41 eV), and RPBE erred by 5%. Against nine measured enthalpies of reactions among main-group gases, the bare electronic energies were off by a mean 2% (0.16 eV) in r²SCAN+rVV10, 8% in RPBE, 5% in rev-vdW-DF2 and 2% in HSE06. Against four of tungsten's fluorides, which also lack spin–orbit coupling, r²SCAN+rVV10 overbound by a mean 7% (0.9 eV). Removal energies haven't been checked against measurements, and aren't etch rates. They can jump by several eV between coverages, with how well the hole heals. Of about 1,600 whose remaining atoms another calculation also reached, a fifth were over 10% lower with the rest in its lowest known form. RPBE's removal energies can be far below the others'. In one test each on Si, TiN and HfO₂, relaxing the slabs in RPBE at its own volume raised them by 1, 5 and 19% (up to 0.65 eV), which closed under a fifth of that difference. A second search, twice as hard and from another seed, ended over 0.05 eV a cell above or below the first in 3 of 78 plain overlayers, and in 33 of 76 rebuilt layers. Those 33 differed by a median 3% of the mean reaction energy (0.04 eV), and four by over 10%. On the same structures and one k-point, VASP differed from our DFT code by a mean 0.7% in both 173 reaction energies (0.01 eV) and 100 removal energies (0.03 eV). Lower structures can still have been missed. A rebuilt layer's shift of levels depends on the structure that its search ended in, which all the methods share. In 76 such layers a second search moved it by a mean 22% (0.24 eV) in r²SCAN+rVV10, and by up to 2 eV, with a change of sign. It moved 78 plain overlayers' shifts by a mean 4%, and seven of those by 0.05 to 0.5 eV.", "lowest_structure_in_r²SCAN+rVV10": "Back bonds broken in the cell: 1. Added atoms that lie beneath a neighbour, other than H on N, O or a halogen: 0. Still whole: 0 of the 1 HF.", "reaction_energies_eV (negative is downhill)": [{"reaction": "HF(g) → HF(surface, split or whole)", "mean_from_the_starting_surface": {"r²SCAN+rVV10": -1.16, "RPBE": -0.3, "rev-vdW-DF2": -0.89, "HSE06": -0.69}, "methods_on_its_sign": "they agree"}], "taking_off_an_atom": {"about": "The energy to take one atom of the surface into the gas, alone or with ligands from within 5 Å. PET-MAD-S ranked up to 12 unlike atoms that have enough within that reach, mostly with only their own and the nearest others, and DFT relaxed what the easiest of those left behind. That had no further search, so each value is an upper bound on its reaction's energy in this cell. A lone atom was taken from a modified site. Bonds and moves are net changes, since a like atom can drop into the hole. Only these products were tried.", "from_this_surface": [{"leaves_as": "TiF₄(g)", "its_unpaired_electrons_in_r²SCAN+rVV10": 0, "energy_eV": {"r²SCAN+rVV10": 4.61, "RPBE": 2.21, "rev-vdW-DF2": 3.82, "HSE06": 3.67}, "methods_on_the_sign": "they agree", "bonds_cut": {"Ti–O": 3, "Ti–F": 3}, "its_ligands": "It had 3 of its 4 ligands, and took 1 from other atoms.", "atoms_tried": 4, "largest_move_of_the_rest_Å": 1.71}]}, "the_modified_layer": {"about": "All in r²SCAN+rVV10, as means over each group. For the surface's own atoms, two numbers are the values before and after the modification. Bonds are judged by distance. A back bond joins two of the starting surface's atoms, other than H and terminal groups, and counts as broken once it's 25% longer or another atom has gone into it. ICOHP (more negative for a stronger covalent bond, and not a bond energy) and the bond order ICOBI come from our DFT code's own, still provisional projection, and compare only between bonds of the same elements. Bader's charges are left out where their basins are in doubt. Löwdin's depend on the projection, and show only trends. The starting surface already has atoms like the added ones, so which count as added, here and in the structure, goes only by matching their places, and differs from the net change. That also counts any contact that has only slipped across our limit for a bond, with hardly a move.", "added_atoms": [{"atoms": "1 F, bonded to 2 Ti", "height_over_those_Å": -0.35, "Bader_charge_e": -0.73, "Löwdin_charge_e": -0.48, "F–Ti": {"length_Å": 1.999, "range_Å": [1.88, 2.11], "ICOHP_eV": -3.22, "ICOBI": 0.39}}, {"atoms": "1 H, bonded to 1 O", "height_over_those_Å": 0.31, "Bader_charge_e": 0.63, "Löwdin_charge_e": 0.43, "H–O": {"length_Å": 0.968, "ICOHP_eV": -9.48, "ICOBI": 0.77}}], "net_change_in_the_count_of_F_atoms, by_their_bonds_to_atoms_other_than_H": {"F with 1": -1, "F with 2": 2}, "lowest_and_highest_added_atom_over_the_starting_top_Å": [-1.76, 0.63], "mean_distance_to_the_nearest_like_added_atom_Å": {"F": 11.33, "H": 11.33}, "the_surface's_atoms": [{"atoms": "1 O, bonded to 1 H of the added atoms", "rise_Å": 1.16, "Bader_charge_e": [-1.08, -1.1], "change_of_Löwdin_charge_e": 0.01, "back_bonds_an_atom": {"before": 2.0, "kept": 1.0, "broken": 1.0}, "kept_back_bonds": {"to": "Ti", "length_Å": [1.825, 1.78], "ICOHP_eV": [-5.91, -6.83], "ICOBI": [0.906, 1.198]}}, {"atoms": "2 Ti, bonded to 1 F of the added atoms", "rise_Å": 0.11, "Bader_charge_e": [2.34, 2.41], "change_of_Löwdin_charge_e": 0.06, "back_bonds_an_atom": {"before": 4.5, "kept": 4.0, "broken": 0.5}, "kept_back_bonds": {"to": "O", "length_Å": [1.915, 1.947], "ICOHP_eV": [-4.55, -4.38], "ICOBI": [0.674, 0.673]}}], "broken_back_bonds_in_the_cell": 1}, "levels_eV": {"about": "The edges are the highest filled and lowest empty levels on the mesh, from the vacuum over the top face. The whole slab's are often states of its untreated back, so the upper half's take only levels with a third or more of their weight above about the starting slab's middle, and can jump by 1 eV or more as a level crosses that share. They are a thin slab's, which may be surface states, and aren't the bulk's ionisation energy or electron affinity.", "edges": {"r²SCAN+rVV10": {"before": {"whole_slab": [-8.92, -6.04], "upper_half": [-8.92, -6.04]}, "after": {"whole_slab": [-8.68, -5.85], "upper_half": [-8.68, -5.85]}}, "HSE06": {"before": {"whole_slab": [-9.75, -5.72], "upper_half": [-9.75, -5.72]}, "after": {"whole_slab": [-9.48, -5.52], "upper_half": [-9.48, -5.52]}}}, "rise_of_the_vacuum_level_over_the_held_atoms'_potential": {"r²SCAN+rVV10": -0.19, "RPBE": -0.16, "rev-vdW-DF2": -0.17, "HSE06": -0.2}}, "other_structures": {"others_that_r²SCAN+rVV10_relaxed_to_within_0.01_to_0.2_eV_a_cell": 4, "some_with_other_sites_or_bonds (which needn't be the next lowest)": [{"r²SCAN+rVV10_energy_above_this_one_eV_a_cell": 0.09, "added_atoms": "1 F bonded to 2 Ti; 1 H bonded to 1 O. Broken bonds of the surface's own: 0."}]}, "structure": {"about": "Relaxed in r²SCAN+rVV10, in Cartesian Å, and without its 57 deepest atoms.", "cell": [[11.325, 0.0, 0.0], [0.0, 11.325, 0.0], [0.0, 0.0, 30.0]], "added": ["H 3.77 3.11 12.74", "F 3.77 3.71 10.35"], "others": ["O 3.77 2.19 12.44", "F 3.77 5.24 12.40", "F 0.00 8.87 12.22", "F 7.54 8.87 12.22", "F 11.28 6.27 12.05", "F 7.58 6.27 12.05", "O 7.48 3.53 11.21", "O 0.06 3.53 11.21", "O 11.32 0.13 11.19", "O 7.54 0.13 11.19", "O 3.77 11.14 11.02", "F 3.77 7.55 11.00", "Ti 3.77 1.63 10.75", "Ti 11.30 9.76 10.71", "Ti 7.56 9.76 10.71", "Ti 7.54 5.22 10.65", "Ti 11.32 5.22 10.65", "Ti 3.77 5.57 10.65", "Ti 7.52 1.84 10.48", "Ti 0.02 1.84 10.48", "Ti 3.77 9.46 10.44", "O 9.43 9.46 10.26", "O 1.85 9.35 10.23", "O 5.69 9.35 10.23", "O 1.90 5.59 10.23", "O 5.64 5.59 10.23", "O 9.43 5.41 10.22", "O 5.63 1.79 10.19", "O 1.91 1.79 10.19", "O 9.43 1.86 10.17", "O 11.29 9.45 8.69", "O 7.57 9.45 8.69", "O 7.54 5.56 8.68", "O 11.32 5.56 8.68", "O 3.77 9.42 8.62", "O 3.77 5.77 8.61", "O 7.53 1.89 8.61", "O 0.01 1.89 8.61", "O 3.77 1.73 8.57", "Ti 9.43 9.37 8.26", "Ti 9.43 5.61 8.26", "Ti 5.64 5.63 8.25", "Ti 1.90 5.63 8.25", "Ti 5.75 9.38 8.24", "Ti 1.79 9.38 8.24", "Ti 1.96 1.87 8.23", "Ti 5.58 1.87 8.23", "Ti 9.43 1.86 8.22", "O 9.43 11.29 7.86", "O 1.83 11.27 7.86", "O 5.71 11.27 7.86", "O 9.43 7.50 7.85", "O 1.94 3.75 7.83", "O 5.60 3.75 7.83", "O 5.73 7.51 7.82", "O 1.81 7.51 7.82", "O 9.43 3.74 7.80"]}, "run_times": ["r²SCAN+rVV10 relaxation of the starting surface in our DFT code, with other functionals' single points (114 atoms): 867 s on 16 vCPUs (AMD EPYC).", "r²SCAN+rVV10 relaxations of a gas in our DFT code, with other functionals' single points, 2 runs (2 to 5 atoms): 167 to 1,851 s each on 8 vCPUs (AMD EPYC).", "relaxations with the treatment undone, on the learned potential PET-MAD-S (1.6): 83 s on 16 vCPUs (Intel Xeon).", "HSE06 single points in our DFT code, from r²SCAN+rVV10's states (114 atoms): 2,371 s on 32 vCPUs (Intel Xeon).", "basin hopping on the learned potentials PET-MAD-XS and PET-MAD-S (1.6), 2 runs (116 atoms): 953 to 1,750 s each on 16 vCPUs (AMD EPYC, Intel Xeon).", "r²SCAN+rVV10 relaxations of a coverage's candidates in our DFT code, with other functionals' single points (116 atoms): 3,596 s on 16 vCPUs (Intel Xeon).", "r²SCAN+rVV10 relaxations of the surfaces that products leave behind, in our DFT code, with other functionals' single points (111 atoms): 1,388 s on 16 vCPUs (Intel Xeon).", "HSE06 single points in our DFT code, from r²SCAN+rVV10's states (116 atoms): 100 s on one H100."]}